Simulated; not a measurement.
{"formula": "C22H32S4", "space_group": "P-1", "property": "refractive index and optical absorption", "method": {"name": "r²SCAN+rVV10 by independent particles, moved to HSE06's gap, without excitons, local fields, phonons or spin–orbit coupling", "program": "dft", "known_error": "In our tests on three crystals of molecules or rare-gas atoms the refractive index was 6 to 9% too high, partly because their relaxed cells are denser than the measured ones."}, "notes": ["Local fields, which are strong in a molecule or a molecular ion, would lower the index most along its bonds, and can halve the birefringence.", "The onsets rest on HSE06's gap, which is too narrow in such crystals, and leave out excitons, which lower a real edge and so take back much of that error, or reverse it. In our two tests, that gap lay 0.3 and 0.4 eV above the measured edge of absorption."], "caution": "The crystal's structure or ground state is in some doubt; see the notes after the results.", "structure": {"cell": {"a": 5.965, "b": 6.225, "c": 14.452, "alpha": 93.24, "beta": 91.42, "gamma": 108.83}, "sites": [["C", "2i", 0.0223, 0.3506, 0.3697], ["C", "2i", 0.0602, 0.3418, 0.6951], ["C", "2i", 0.0938, 0.5775, 0.3677], ["C", "2i", 0.1926, 0.7655, 0.6915], ["C", "2i", 0.1994, 0.6129, 0.8925], ["C", "2i", 0.2719, 0.5634, 0.7211], ["C", "2i", 0.2734, 0.1297, 0.0764], ["C", "2i", 0.3771, 0.5891, 0.8213], ["C", "2i", 0.4039, 0.4925, 0.4726], ["C", "2i", 0.3995, 0.1974, 0.1717], ["C", "2i", 0.4472, 0.3779, 0.838], ["H", "2i", 0.0362, 0.7332, 0.2445], ["H", "2i", 0.0297, 0.4756, 0.8818], ["H", "2i", 0.1215, 0.2109, 0.6609], ["H", "2i", 0.1484, 0.8603, 0.7507], ["H", "2i", 0.1144, 0.9813, 0.0797], ["H", "2i", 0.1647, 0.7743, 0.8893], ["H", "2i", 0.2168, 0.265, 0.0492], ["H", "2i", 0.3314, 0.8883, 0.6556], ["H", "2i", 0.2661, 0.6068, 0.963], ["H", "2i", 0.2912, 0.2251, 0.8367], ["H", "2i", 0.2758, 0.2262, 0.2221], ["H", "2i", 0.3854, 0.084, 0.0255], ["H", "2i", 0.4141, 0.5567, 0.676], ["H", "2i", 0.4363, 0.6489, 0.2157], ["H", "2i", 0.4489, 0.0535, 0.1948], ["H", "2i", 0.4609, 0.6061, 0.0944], ["S", "2i", 0.1901, 0.2295, 0.4363], ["S", "2i", 0.3502, 0.7343, 0.4323]], "relaxed_in": "r²SCAN+rVV10", "starting_structure": "a measured one from the Crystallography Open Database"}, "values": {"refractive_index_at_long_wavelengths": 1.81, "electronic_permittivity": 3.29, "refractive_index_at_589_nm": 1.88, "refractive_index_at_589_nm_by_polarisation": {"at 34° from c": 1.67, "at 14° from b": 1.95, "at 35° from a": 2.0}, "birefringence_at_long_wavelengths": 0.269, "birefringence_at_589_nm": 0.336, "abbe_number": null, "onset_of_direct_absorption_at_1_per_μm_eV": 2.7, "onset_above_band_gap_eV": 0.14, "onset_of_direct_absorption_at_10_per_μm_eV": 3.21, "direct_absorption_at_589_nm_per_μm": 0, "efficiency_of_an_ideal_solar_cell_0.5_μm_thick_by_direct_absorption_percent": 7.5}, "ground_state": {"method": "r²SCAN+rVV10", "program": "dft", "energy_above_hull_meV_per_atom": 104, "magnetic_order": "none"}, "notes_on_the_results": {"notes": ["Every transition is moved up by 0.82 eV, which makes the least direct gap 2.70 eV, as in HSE06. The band gap in HSE06 is 2.56 eV, and without phonons nothing is absorbed between the two.", "The transition across r²SCAN+rVV10's least direct gap, at Γ, is weak: its Kane energy 2|p|²/m is 0.08 eV, as a mean over polarisations. The first transition at that point whose mean Kane energy is 1 eV or more lies 0.53 eV higher.", "Some polarisation reaches 1 per μm at 2.70 eV, and at 3.82 eV all of them do, a spread of 1.12 eV. The first polarisation lies at 24° from a and the last at 33° from c, 45° apart.", "Up to 10 eV, the mean ε₂, smoothed by 0.1 eV, has peaks of 1.6 at 3.7 eV, 1.7 at 5.8 eV, 2.5 at 6.7 eV and 2.1 at 8.1 eV.", "The mean index rises by 0.0821 from 656 to 486 nm, for an Abbe number of 10.7, which doesn't count, since the crystal absorbs at or near those wavelengths.", "Sunlight (AM1.5G) offers 5.5 mA/cm² above the band gap of 2.56 eV, of which a film 500 nm thick on a mirror, with no reflection at its front, absorbs 3.6 by direct transitions. With only the radiative loss of a perfect absorber with that gap, a film's efficiency would be 7.5%.", "The remaining notes are on the crystal's structure and ground state.", "Its volume ends 7% smaller than in the measured structure from which it began. The calculation leaves out thermal and zero-point expansion.", "In our tests on crystals of molecules, so narrow a gap in r²SCAN+rVV10 was typically 25 to 40% narrower than HSE06's, which may itself be too narrow."]}, "run_times": {"this_property": ["HSE06 single point with band energies (58 atoms, 24 k-points, bands at 6 k-points): 46 s on 32 vCPUs (Intel Xeon).", "r²SCAN+rVV10 single point with independent-particle optics (58 atoms, 32 k-points, 16-point k-mesh for the optics, 202 bands, k·p interpolation between the k-points): 49 s on 16 vCPUs (Intel Xeon).", "r²SCAN+rVV10 single point with independent-particle optics (58 atoms, 32 k-points, 1 k-point for the optics, 73 empty bands): 31 s on 16 vCPUs (Intel Xeon).", "Together these used 46 vCPU-minutes."]}}